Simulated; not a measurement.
{"series": "On LiF(100), BL₃ hands one L to one Li atom, and leaves with one of the surface's halogen atoms", "what_changes": "the ligand L", "about": "These values are gathered from the members' own records, and the series may have further members that aren't given here. A pair of members is compared in the methods that have both. The methods disagree on it if two put it in opposite orders, each by more than any stated margin, and it's otherwise too close to tell if one is within that margin. Signs are counted likewise. A percentage is null where the mean size is within the margin. Agreement between methods doesn't show that they're right.", "quantities": [{"quantity": "the barrier from the lowest earlier minimum on the surface to the saddle, in eV", "methods_and_checks": ["A model of a step in thermal atomic layer etching. Materials and reagents are varied systematically, so this pair needn't be a known or workable etch. A star marks what is bound to the surface. Each gas is the one written molecule, though some would condense or form dimers, as those of Al and Ga do strongly. Plane-wave PAW DFT on slabs in the DFT code, with no zero-point terms. A learned potential proposed the structures, r²SCAN+rVV10 converged them, and any other method is a single point on those. This sort missed our check against the temperatures at which chlorosilanes begin to exchange Cl for F on fluoride powders, which tests only an order. Over 14 cases, the path's highest point over the free reagent in r²SCAN+rVV10 put 16 of 22 like pairs (73%) in the measured order, where the mark was 75% and chance gives 50%. No other reagent or sort of surface was tested. Si(CH₃)₄, which doesn't react, lay above SiCl₄ on 5 of the 5 fluorides that have both values, where the mark was 5 of 6. No single step's measured barrier was found. RPBE has no dispersion term, so can put a state that dispersion binds, as it does a large adsorbed molecule, far too high. The methods' agreement is therefore also counted without it. A search with twice the effort and another seed led DFT to a highest saddle or a product over 0.1 eV lower in 8 of 28 repeated cases (by up to 1.19 eV), and to another sort of outcome in 3. On bare oxides alone, it found a lower one in 4 of 7. "], "members": [{"member": "Br", "note": "F* + BBr₃ → Br* + BFBr₂. B goes to a bridging F of the same Li atom. Its own record lists a doubt. Its saddle is very loose, or another motion's.", "r²SCAN+rVV10": 0.49, "HSE06-D3(BJ)": 0.5, "rev-vdW-DF2": 0.45, "RPBE": 0.25, "ωB97M-V": 0.5}, {"member": "CH₃", "note": "F* + B(CH₃)₃ → CH₃* + BF(CH₃)₂. B goes to a bridging F that isn't bonded to that Li atom. Once the gas had left, the ligand moved to another atom. No saddle was found on its path, and the barrier is unknown."}, {"member": "Cl", "note": "F* + BCl₃ → Cl* + BFCl₂. B goes to a bridging F of the same Li atom. Its own record lists a doubt. Its saddle is very loose, or another motion's.", "r²SCAN+rVV10": 0.54, "HSE06-D3(BJ)": 0.52, "rev-vdW-DF2": 0.48, "RPBE": 0.26, "ωB97M-V": 0.54}, {"member": "NMe₂", "note": "F* + B(NMe₂)₃ → NMe₂* + BF(NMe₂)₂. NMe₂ is dimethylamide. B goes to a bridging F of the same Li atom. A learned potential found a lower route with no saddle. The path also pulls the metal atom from its site. In r²SCAN+rVV10 this path's own products lie 0.8 eV above the saddle. Its own record lists a doubt. Its saddle is very loose, or another motion's.", "r²SCAN+rVV10": 2.92, "HSE06-D3(BJ)": 2.98, "rev-vdW-DF2": 2.83, "RPBE": 2.94, "ωB97M-V": 2.94}, {"member": "OCH₃", "note": "F* + B(OCH₃)₃ → OCH₃* + BF(OCH₃)₂. B goes to a bridging F of the same Li atom. No path was found."}], "agreement": {"margin": 0.03, "all methods but RPBE": {"on_each_member's_sign": {"agree": 3, "disagree": 0}, "on_each_pair's_order": {"agree": 2, "disagree": 0, "too_close_to_tell": 1}}, "all methods": {"on_each_member's_sign": {"agree": 3, "disagree": 0}, "on_each_pair's_order": {"agree": 2, "disagree": 0, "too_close_to_tell": 1}}, "HSE06-D3(BJ) against r²SCAN+rVV10": {"on_each_member's_sign": {"agree": 3, "disagree": 0}, "on_each_pair's_order": {"agree": 2, "disagree": 0, "too_close_to_tell": 1}, "mean_difference": 0.0167, "mean_absolute_difference_as_percent_of_the_mean_size": 2.3, "mean_absolute_difference_in_changes_between_members_as_percent_of_their_mean_size": 3.3}, "rev-vdW-DF2 against r²SCAN+rVV10": {"on_each_member's_sign": {"agree": 3, "disagree": 0}, "on_each_pair's_order": {"agree": 2, "disagree": 0, "too_close_to_tell": 1}, "mean_difference": -0.0633, "mean_absolute_difference_as_percent_of_the_mean_size": 4.8, "mean_absolute_difference_in_changes_between_members_as_percent_of_their_mean_size": 2.1}, "ωB97M-V against r²SCAN+rVV10": {"on_each_member's_sign": {"agree": 3, "disagree": 0}, "on_each_pair's_order": {"agree": 3, "disagree": 0}, "mean_difference": 0.01, "mean_absolute_difference_as_percent_of_the_mean_size": 0.8, "mean_absolute_difference_in_changes_between_members_as_percent_of_their_mean_size": 0.8}, "RPBE against r²SCAN+rVV10": {"on_each_member's_sign": {"agree": 3, "disagree": 0}, "on_each_pair's_order": {"agree": 2, "disagree": 0, "too_close_to_tell": 1}, "mean_difference": -0.167, "mean_absolute_difference_as_percent_of_the_mean_size": 13.7, "mean_absolute_difference_in_changes_between_members_as_percent_of_their_mean_size": 12.3}}}, {"quantity": "the largest rise on the whole way from the reactants to the products, any desorption included, in eV", "methods_and_checks": ["A model of a step in thermal atomic layer etching. Materials and reagents are varied systematically, so this pair needn't be a known or workable etch. A star marks what is bound to the surface. Each gas is the one written molecule, though some would condense or form dimers, as those of Al and Ga do strongly. Plane-wave PAW DFT on slabs in the DFT code, with no zero-point terms. A learned potential proposed the structures, r²SCAN+rVV10 converged them, and any other method is a single point on those. This sort missed our check against the temperatures at which chlorosilanes begin to exchange Cl for F on fluoride powders, which tests only an order. Over 14 cases, the path's highest point over the free reagent in r²SCAN+rVV10 put 16 of 22 like pairs (73%) in the measured order, where the mark was 75% and chance gives 50%. No other reagent or sort of surface was tested. Si(CH₃)₄, which doesn't react, lay above SiCl₄ on 5 of the 5 fluorides that have both values, where the mark was 5 of 6. No single step's measured barrier was found. RPBE has no dispersion term, so can put a state that dispersion binds, as it does a large adsorbed molecule, far too high. The methods' agreement is therefore also counted without it. A search with twice the effort and another seed led DFT to a highest saddle or a product over 0.1 eV lower in 8 of 28 repeated cases (by up to 1.19 eV), and to another sort of outcome in 3. On bare oxides alone, it found a lower one in 4 of 7. "], "members": [{"member": "Br", "note": "F* + BBr₃ → Br* + BFBr₂. B goes to a bridging F of the same Li atom. In r²SCAN+rVV10 it is the leaving molecule's desorption (with any later settling of the surface), after the exchange, from the most strongly bound state that a separate search found, into which no path was calculated. Along the path alone it's 0.49 eV. Its own record lists a doubt.", "r²SCAN+rVV10": 0.9, "HSE06-D3(BJ)": 1.09, "rev-vdW-DF2": 0.66, "RPBE": 0.52, "ωB97M-V": 0.88}, {"member": "CH₃", "note": "F* + B(CH₃)₃ → CH₃* + BF(CH₃)₂. B goes to a bridging F that isn't bonded to that Li atom. Once the gas had left, the ligand moved to another atom. No saddle was found on its path, and the barrier is unknown."}, {"member": "Cl", "note": "F* + BCl₃ → Cl* + BFCl₂. B goes to a bridging F of the same Li atom. In r²SCAN+rVV10 it is the leaving molecule's desorption (with any later settling of the surface), after the exchange, from the most strongly bound state that a separate search found, into which no path was calculated. Along the path alone it's 0.54 eV. Its own record lists a doubt. Its saddle is very loose, or another motion's.", "r²SCAN+rVV10": 0.88, "HSE06-D3(BJ)": 0.99, "rev-vdW-DF2": 0.65, "RPBE": 0.42, "ωB97M-V": 0.84}, {"member": "NMe₂", "note": "F* + B(NMe₂)₃ → NMe₂* + BF(NMe₂)₂. NMe₂ is dimethylamide. B goes to a bridging F of the same Li atom. A learned potential found a lower route with no saddle. The path also pulls the metal atom from its site. In r²SCAN+rVV10 this path's own products lie 0.8 eV above the saddle. Its path ends far above the lowest product."}, {"member": "OCH₃", "note": "F* + B(OCH₃)₃ → OCH₃* + BF(OCH₃)₂. B goes to a bridging F of the same Li atom. No path was found."}], "agreement": {"margin": 0.03, "all methods but RPBE": {"on_each_member's_sign": {"agree": 2, "disagree": 0}, "on_each_pair's_order": {"agree": 0, "disagree": 0, "too_close_to_tell": 1}}, "all methods": {"on_each_member's_sign": {"agree": 2, "disagree": 0}, "on_each_pair's_order": {"agree": 0, "disagree": 0, "too_close_to_tell": 1}}, "HSE06-D3(BJ) against r²SCAN+rVV10": {"on_each_member's_sign": {"agree": 2, "disagree": 0}, "on_each_pair's_order": {"agree": 0, "disagree": 0, "too_close_to_tell": 1}, "mean_difference": 0.15, "mean_absolute_difference_as_percent_of_the_mean_size": 16.9, "mean_absolute_difference_in_changes_between_members_as_percent_of_their_mean_size": null}, "rev-vdW-DF2 against r²SCAN+rVV10": {"on_each_member's_sign": {"agree": 2, "disagree": 0}, "on_each_pair's_order": {"agree": 0, "disagree": 0, "too_close_to_tell": 1}, "mean_difference": -0.235, "mean_absolute_difference_as_percent_of_the_mean_size": 26.4, "mean_absolute_difference_in_changes_between_members_as_percent_of_their_mean_size": null}, "ωB97M-V against r²SCAN+rVV10": {"on_each_member's_sign": {"agree": 2, "disagree": 0}, "on_each_pair's_order": {"agree": 0, "disagree": 0, "too_close_to_tell": 1}, "mean_difference": -0.03, "mean_absolute_difference_as_percent_of_the_mean_size": 3.4, "mean_absolute_difference_in_changes_between_members_as_percent_of_their_mean_size": null}, "RPBE against r²SCAN+rVV10": {"on_each_member's_sign": {"agree": 2, "disagree": 0}, "on_each_pair's_order": {"agree": 0, "disagree": 0, "too_close_to_tell": 1}, "mean_difference": -0.42, "mean_absolute_difference_as_percent_of_the_mean_size": 47.2, "mean_absolute_difference_in_changes_between_members_as_percent_of_their_mean_size": null}}}, {"quantity": "the saddle's energy from the gas, in eV", "methods_and_checks": ["A model of a step in thermal atomic layer etching. Materials and reagents are varied systematically, so this pair needn't be a known or workable etch. A star marks what is bound to the surface. Each gas is the one written molecule, though some would condense or form dimers, as those of Al and Ga do strongly. Plane-wave PAW DFT on slabs in the DFT code, with no zero-point terms. A learned potential proposed the structures, r²SCAN+rVV10 converged them, and any other method is a single point on those. This sort missed our check against the temperatures at which chlorosilanes begin to exchange Cl for F on fluoride powders, which tests only an order. Over 14 cases, the path's highest point over the free reagent in r²SCAN+rVV10 put 16 of 22 like pairs (73%) in the measured order, where the mark was 75% and chance gives 50%. No other reagent or sort of surface was tested. Si(CH₃)₄, which doesn't react, lay above SiCl₄ on 5 of the 5 fluorides that have both values, where the mark was 5 of 6. No single step's measured barrier was found. RPBE has no dispersion term, so can put a state that dispersion binds, as it does a large adsorbed molecule, far too high. The methods' agreement is therefore also counted without it. A search with twice the effort and another seed led DFT to a highest saddle or a product over 0.1 eV lower in 8 of 28 repeated cases (by up to 1.19 eV), and to another sort of outcome in 3. On bare oxides alone, it found a lower one in 4 of 7. "], "members": [{"member": "Br", "note": "F* + BBr₃ → Br* + BFBr₂. B goes to a bridging F of the same Li atom. Its own record lists a doubt.", "r²SCAN+rVV10": -0.34, "HSE06-D3(BJ)": -0.59, "rev-vdW-DF2": -0.2, "RPBE": 0.52, "ωB97M-V": -0.34}, {"member": "CH₃", "note": "F* + B(CH₃)₃ → CH₃* + BF(CH₃)₂. B goes to a bridging F that isn't bonded to that Li atom. Once the gas had left, the ligand moved to another atom. No saddle was found on its path, and the barrier is unknown."}, {"member": "Cl", "note": "F* + BCl₃ → Cl* + BFCl₂. B goes to a bridging F of the same Li atom. Its own record lists a doubt. Its saddle is very loose, or another motion's.", "r²SCAN+rVV10": -0.27, "HSE06-D3(BJ)": -0.5, "rev-vdW-DF2": -0.14, "RPBE": 0.42, "ωB97M-V": -0.28}, {"member": "NMe₂", "note": "F* + B(NMe₂)₃ → NMe₂* + BF(NMe₂)₂. NMe₂ is dimethylamide. B goes to a bridging F of the same Li atom. A learned potential found a lower route with no saddle. The path also pulls the metal atom from its site. In r²SCAN+rVV10 this path's own products lie 0.8 eV above the saddle. Its own record lists a doubt. Its saddle is very loose, or another motion's.", "r²SCAN+rVV10": 2.37, "HSE06-D3(BJ)": 2.15, "rev-vdW-DF2": 2.4, "RPBE": 3.35, "ωB97M-V": 2.4}, {"member": "OCH₃", "note": "F* + B(OCH₃)₃ → OCH₃* + BF(OCH₃)₂. B goes to a bridging F of the same Li atom. No path was found."}], "agreement": {"margin": 0.03, "all methods but RPBE": {"on_each_member's_sign": {"agree": 3, "disagree": 0}, "on_each_pair's_order": {"agree": 3, "disagree": 0}}, "all methods": {"on_each_member's_sign": {"agree": 1, "disagree": 2}, "on_each_pair's_order": {"agree": 2, "disagree": 1}}, "HSE06-D3(BJ) against r²SCAN+rVV10": {"on_each_member's_sign": {"agree": 3, "disagree": 0}, "on_each_pair's_order": {"agree": 3, "disagree": 0}, "mean_difference": -0.233, "mean_absolute_difference_as_percent_of_the_mean_size": 23.5, "mean_absolute_difference_in_changes_between_members_as_percent_of_their_mean_size": 1.1}, "rev-vdW-DF2 against r²SCAN+rVV10": {"on_each_member's_sign": {"agree": 3, "disagree": 0}, "on_each_pair's_order": {"agree": 3, "disagree": 0}, "mean_difference": 0.1, "mean_absolute_difference_as_percent_of_the_mean_size": 10.1, "mean_absolute_difference_in_changes_between_members_as_percent_of_their_mean_size": 4.1}, "ωB97M-V against r²SCAN+rVV10": {"on_each_member's_sign": {"agree": 3, "disagree": 0}, "on_each_pair's_order": {"agree": 3, "disagree": 0}, "mean_difference": 0.00667, "mean_absolute_difference_as_percent_of_the_mean_size": 1.3, "mean_absolute_difference_in_changes_between_members_as_percent_of_their_mean_size": 1.5}, "RPBE against r²SCAN+rVV10": {"on_each_member's_sign": {"agree": 1, "disagree": 2}, "on_each_pair's_order": {"agree": 2, "disagree": 1}, "mean_difference": 0.843, "mean_absolute_difference_as_percent_of_the_mean_size": 84.9, "mean_absolute_difference_in_changes_between_members_as_percent_of_their_mean_size": 10.7}}}, {"quantity": "the adsorption energy, in eV", "methods_and_checks": ["A model of a step in thermal atomic layer etching. Materials and reagents are varied systematically, so this pair needn't be a known or workable etch. A star marks what is bound to the surface. Each gas is the one written molecule, though some would condense or form dimers, as those of Al and Ga do strongly. Plane-wave PAW DFT on slabs in the DFT code, with no zero-point terms. A learned potential proposed the structures, r²SCAN+rVV10 converged them, and any other method is a single point on those. This sort missed our check against the temperatures at which chlorosilanes begin to exchange Cl for F on fluoride powders, which tests only an order. Over 14 cases, the path's highest point over the free reagent in r²SCAN+rVV10 put 16 of 22 like pairs (73%) in the measured order, where the mark was 75% and chance gives 50%. No other reagent or sort of surface was tested. Si(CH₃)₄, which doesn't react, lay above SiCl₄ on 5 of the 5 fluorides that have both values, where the mark was 5 of 6. No single step's measured barrier was found. RPBE has no dispersion term, so can put a state that dispersion binds, as it does a large adsorbed molecule, far too high. The methods' agreement is therefore also counted without it. A search with twice the effort and another seed led DFT to a highest saddle or a product over 0.1 eV lower in 8 of 28 repeated cases (by up to 1.19 eV), and to another sort of outcome in 3. On bare oxides alone, it found a lower one in 4 of 7. "], "members": [{"member": "Br", "note": "F* + BBr₃ → Br* + BFBr₂. The gas is bound as an adduct, by its B to the surface's F. Its own record lists a doubt.", "r²SCAN+rVV10": -0.86, "HSE06-D3(BJ)": -1.18, "rev-vdW-DF2": -0.66, "RPBE": 0.06, "ωB97M-V": -0.89}, {"member": "CH₃", "note": "F* + B(CH₃)₃ → CH₃* + BF(CH₃)₂. Once the gas had left, the ligand moved to another atom. Its own record lists a doubt.", "r²SCAN+rVV10": -0.44, "HSE06-D3(BJ)": -0.56, "rev-vdW-DF2": -0.31, "RPBE": 0.35, "ωB97M-V": -0.41}, {"member": "Cl", "note": "F* + BCl₃ → Cl* + BFCl₂. The gas is bound as an adduct, by its B to the surface's F. Its own record lists a doubt.", "r²SCAN+rVV10": -0.81, "HSE06-D3(BJ)": -1.02, "rev-vdW-DF2": -0.61, "RPBE": 0.08, "ωB97M-V": -0.82}, {"member": "NMe₂", "note": "F* + B(NMe₂)₃ → NMe₂* + BF(NMe₂)₂. NMe₂ is dimethylamide. Its own record lists a doubt.", "r²SCAN+rVV10": -0.55, "HSE06-D3(BJ)": -0.84, "rev-vdW-DF2": -0.43, "RPBE": 0.4, "ωB97M-V": -0.54}, {"member": "OCH₃", "note": "F* + B(OCH₃)₃ → OCH₃* + BF(OCH₃)₂.", "r²SCAN+rVV10": -0.63, "HSE06-D3(BJ)": -0.74, "rev-vdW-DF2": -0.44, "RPBE": 0.47, "ωB97M-V": -0.61}], "agreement": {"margin": 0.03, "all methods but RPBE": {"on_each_member's_sign": {"agree": 5, "disagree": 0}, "on_each_pair's_order": {"agree": 9, "disagree": 1}}, "all methods": {"on_each_member's_sign": {"agree": 0, "disagree": 5}, "on_each_pair's_order": {"agree": 6, "disagree": 3, "too_close_to_tell": 1}}, "HSE06-D3(BJ) against r²SCAN+rVV10": {"on_each_member's_sign": {"agree": 5, "disagree": 0}, "on_each_pair's_order": {"agree": 9, "disagree": 1}, "mean_difference": -0.21, "mean_absolute_difference_as_percent_of_the_mean_size": 31.9, "mean_absolute_difference_in_changes_between_members_as_percent_of_their_mean_size": 53.6}, "rev-vdW-DF2 against r²SCAN+rVV10": {"on_each_member's_sign": {"agree": 5, "disagree": 0}, "on_each_pair's_order": {"agree": 9, "disagree": 0, "too_close_to_tell": 1}, "mean_difference": 0.168, "mean_absolute_difference_as_percent_of_the_mean_size": 25.5, "mean_absolute_difference_in_changes_between_members_as_percent_of_their_mean_size": 20.9}, "ωB97M-V against r²SCAN+rVV10": {"on_each_member's_sign": {"agree": 5, "disagree": 0}, "on_each_pair's_order": {"agree": 10, "disagree": 0}, "mean_difference": 0.004, "mean_absolute_difference_as_percent_of_the_mean_size": 3.0, "mean_absolute_difference_in_changes_between_members_as_percent_of_their_mean_size": 13.6}, "RPBE against r²SCAN+rVV10": {"on_each_member's_sign": {"agree": 0, "disagree": 5}, "on_each_pair's_order": {"agree": 6, "disagree": 3, "too_close_to_tell": 1}, "mean_difference": 0.93, "mean_absolute_difference_as_percent_of_the_mean_size": 141.3, "mean_absolute_difference_in_changes_between_members_as_percent_of_their_mean_size": 61.8}}}, {"quantity": "the reaction energy, in eV", "methods_and_checks": ["A model of a step in thermal atomic layer etching. Materials and reagents are varied systematically, so this pair needn't be a known or workable etch. A star marks what is bound to the surface. Each gas is the one written molecule, though some would condense or form dimers, as those of Al and Ga do strongly. Plane-wave PAW DFT on slabs in the DFT code, with no zero-point terms. A learned potential proposed the structures, r²SCAN+rVV10 converged them, and any other method is a single point on those. This sort missed our check against the temperatures at which chlorosilanes begin to exchange Cl for F on fluoride powders, which tests only an order. Over 14 cases, the path's highest point over the free reagent in r²SCAN+rVV10 put 16 of 22 like pairs (73%) in the measured order, where the mark was 75% and chance gives 50%. No other reagent or sort of surface was tested. Si(CH₃)₄, which doesn't react, lay above SiCl₄ on 5 of the 5 fluorides that have both values, where the mark was 5 of 6. No single step's measured barrier was found. RPBE has no dispersion term, so can put a state that dispersion binds, as it does a large adsorbed molecule, far too high. The methods' agreement is therefore also counted without it. A search with twice the effort and another seed led DFT to a highest saddle or a product over 0.1 eV lower in 8 of 28 repeated cases (by up to 1.19 eV), and to another sort of outcome in 3. On bare oxides alone, it found a lower one in 4 of 7. "], "members": [{"member": "Br", "note": "F* + BBr₃ → Br* + BFBr₂. Its own record lists a doubt.", "r²SCAN+rVV10": -0.36, "HSE06-D3(BJ)": -0.54, "rev-vdW-DF2": -0.23, "RPBE": -0.14, "ωB97M-V": -0.43}, {"member": "CH₃", "note": "F* + B(CH₃)₃ → CH₃* + BF(CH₃)₂. Once the gas had left, the ligand moved to another atom. Its own record lists a doubt.", "r²SCAN+rVV10": 2.01, "HSE06-D3(BJ)": 1.91, "rev-vdW-DF2": 2.0, "RPBE": 2.03, "ωB97M-V": 1.96}, {"member": "Cl", "note": "F* + BCl₃ → Cl* + BFCl₂. Its own record lists a doubt.", "r²SCAN+rVV10": -0.31, "HSE06-D3(BJ)": -0.44, "rev-vdW-DF2": -0.19, "RPBE": -0.09, "ωB97M-V": -0.36}, {"member": "NMe₂", "note": "F* + B(NMe₂)₃ → NMe₂* + BF(NMe₂)₂. NMe₂ is dimethylamide. The surface after is in the lowest form that was found with the ligand on that atom, and not the path's own. Its own record lists a doubt.", "r²SCAN+rVV10": 2.28, "rev-vdW-DF2": 2.28, "RPBE": 2.27, "HSE06-D3(BJ)": 2.12, "ωB97M-V": 2.26}, {"member": "OCH₃", "note": "F* + B(OCH₃)₃ → OCH₃* + BF(OCH₃)₂.", "r²SCAN+rVV10": 0.85, "HSE06-D3(BJ)": 0.73, "rev-vdW-DF2": 0.88, "RPBE": 1.02, "ωB97M-V": 0.85}], "agreement": {"margin": 0.03, "all methods but RPBE": {"on_each_member's_sign": {"agree": 5, "disagree": 0}, "on_each_pair's_order": {"agree": 10, "disagree": 0}}, "all methods": {"on_each_member's_sign": {"agree": 5, "disagree": 0}, "on_each_pair's_order": {"agree": 10, "disagree": 0}}, "HSE06-D3(BJ) against r²SCAN+rVV10": {"on_each_member's_sign": {"agree": 5, "disagree": 0}, "on_each_pair's_order": {"agree": 10, "disagree": 0}, "mean_difference": -0.138, "mean_absolute_difference_as_percent_of_the_mean_size": 11.9, "mean_absolute_difference_in_changes_between_members_as_percent_of_their_mean_size": 2.6}, "rev-vdW-DF2 against r²SCAN+rVV10": {"on_each_member's_sign": {"agree": 5, "disagree": 0}, "on_each_pair's_order": {"agree": 10, "disagree": 0}, "mean_difference": 0.054, "mean_absolute_difference_as_percent_of_the_mean_size": 5.0, "mean_absolute_difference_in_changes_between_members_as_percent_of_their_mean_size": 5.3}, "ωB97M-V against r²SCAN+rVV10": {"on_each_member's_sign": {"agree": 5, "disagree": 0}, "on_each_pair's_order": {"agree": 10, "disagree": 0}, "mean_difference": -0.038, "mean_absolute_difference_as_percent_of_the_mean_size": 3.3, "mean_absolute_difference_in_changes_between_members_as_percent_of_their_mean_size": 2.2}, "RPBE against r²SCAN+rVV10": {"on_each_member's_sign": {"agree": 5, "disagree": 0}, "on_each_pair's_order": {"agree": 10, "disagree": 0}, "mean_difference": 0.124, "mean_absolute_difference_as_percent_of_the_mean_size": 11.0, "mean_absolute_difference_in_changes_between_members_as_percent_of_their_mean_size": 8.7}}}]}